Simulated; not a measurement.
{"formula": "AgHgI2", "space_group": "P-1", "property": "spin–orbit splittings at the band edges", "method": {"name": "r²SCAN with spin–orbit coupling", "program": "dft", "known_error": "In our tests on 11 semiconductors with no atom heavier than tellurium, r²SCAN's split-off energies were typically 5% under the measured ones (in Carrier and Wei, arXiv:cond-mat/0403409), while its gaps are usually too narrow, and its spin splittings have had only one test against measurement (Sakano et al., arXiv:1205.3005)."}, "notes": ["The bands, and so the gap, were made self-consistent with spin–orbit coupling, with no atom moved.", "The crystal has an inversion, which with time reversal keeps every level twofold, so no band's spins are split.", "Coordinates of k are in the reciprocal axes of the conventional cell.", "The remaining notes are on the crystal's structure and ground state.", "r²SCAN+rVV10 puts Cu's and Ag's filled d levels too high, so such a compound's gap is typically 1 to 2 eV too narrow, and can close."], "structure": {"cell": {"a": 4.517, "b": 7.688, "c": 8.478, "alpha": 89.62, "beta": 74.83, "gamma": 72.55}, "sites": [["Ag", "2i", 0.1788, 0.1244, 0.0196], ["Hg", "2i", 0.3711, 0.8756, 0.5587], ["I", "2i", 0.0586, 0.6341, 0.6867], ["I", "2i", 0.2799, 0.7745, 0.1649]], "relaxed_in": "r²SCAN+rVV10", "starting_structure": "a calculated one from the Alexandria database"}, "values": {"r²SCAN_gap_without_the_coupling_eV": 1.77, "r²SCAN_gap_with_the_coupling_eV": 1.7, "valence_top_at": "near k = (0.13, −0.04, 0)", "conduction_bottom_at": "zone-boundary point k = (0.5, 0.5, 0.5)", "valence_spin_splitting_meV": 0, "valence_spin_splitting_coefficient_α_eV_Å": 0, "conduction_spin_splitting_meV": 0, "conduction_spin_splitting_coefficient_α_eV_Å": 0}, "ground_state": {"method": "r²SCAN+rVV10", "program": "dft", "energy_above_hull_meV_per_atom": 6, "magnetic_order": "none"}, "notes_on_the_results": {"notes": ["Without the coupling, neither edge is a threefold level that lies clear of the other bands, so no split-off energy is given."]}, "run_times": {"this_property": ["r²SCAN single point (8 atoms, 40 k-points): 15 s on 4 vCPUs (Intel Xeon).", "r²SCAN single point (8 atoms, 168 k-points): 22 s on 16 vCPUs (Intel Xeon).", "r²SCAN single point with band energies, 2 runs (8 atoms, 40 k-points): 11 s (bands at 89 k-points) and 19 s (bands at 156 k-points) on 16 vCPUs (Intel Xeon).", "r²SCAN single point with band energies, 2 runs (8 atoms, 40 k-points): 25 s (bands at 30 k-points) and 28 s (bands at 45 k-points) on 4 vCPUs (Intel Xeon).", "r²SCAN+SOC single point with band energies (8 atoms, 40 k-points, with a search for the band edges over many further k-points): 33 s on 16 vCPUs (Intel Xeon).", "Together these used 27 vCPU-minutes."]}}